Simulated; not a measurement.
{"subject": "Segregation of Ta to the coincidence interface of Ir(111) with bcc Ta(110)", "series": ["Guests at the coincidence interface of Ir(111) with bcc Ta(110), in which the guest changes", "Ta at the interfaces of Ir (fcc), in which the other material or the faces that meet changes"], "method": "Plane-wave PAW r²SCAN, at a cutoff of 570 eV, with no spin–orbit coupling, zero-point energy or entropy. The periodic cell has 112 sites and one guest for every 0.77 nm² of the interface, 8.2 Å from its images. Its size is fixed, and its second interface, whose atoms are held, is 13.4 Å away across the Ir. The learned potential PET-MAD proposed forms at the interface from 27 starts. r²SCAN relaxed 7 of those forms, mostly the likeliest to be lowest. The perfect crystal, in a cell of 108 sites, was searched likewise. The starts had the guest both on sites and in holes, and an atom that it replaces goes to the perfect crystal. A guest beside a vacancy wasn't tried, and a large one may lie lower there. Nor was it tried on the sites of the Ta or inside that, where it may lie lower. Relaxations ran to 0.015 eV/Å, looser than the program's default, on 5 k-points with a Gaussian smearing of 0.25 eV. Each energy is a single point on 33 k-points, at a smearing of 0.15 eV, with a search for lower electronic states, extrapolated to no smearing. In those the program solves a few k-points and interpolates to the rest, which isn't its default, and the search's trials take a coarser mesh. The other cells' meshes are about as dense. The other methods are such single points on r²SCAN's lowest structures, scaled to their own volume of Ir: PBEsol (330 eV, lengths × 0.9959) and RPBE (330 eV, lengths × 1.011). Neighbours are an element's atoms up to 1.25 times as far as its nearest. A segregation energy is a form's energy less that of the guest's lowest form in the perfect crystal, so a negative one means that the interface binds it. Whether the guest would dissolve or precipitate isn't tested.", "known_errors": "In our tests on 6 cases at interfaces, twice the area moved the lowest segregation energy by 0.04 eV on average (8% of the mean size, and at most 0.11 eV), and the change in the work of separation by 0.07 eV on average (8% of the mean size, and at most 0.18 eV). Harder searches on other potentials found a form over 0.05 eV lower, in the bulk or at the interface, in none of 20 random cases, and on the faces in 4 of 20. None of those tests had a compound wire or SiO2. ", "lab_check": "Too few measurements could be compared to pass or fail our segregation energies at interfaces. Against the only one, a loosely measured enthalpy at Al's interface with Al₂O₃, r²SCAN bound the guest too weakly, by 57% of the measured size.", "clean_interface": {"method": "r²SCAN", "surface_cells_of_wire_and_partner": [6, 5], "angle_between_their_shortest_lattice_vectors_deg": 19.5, "wire_strain_percent": 0, "partner_principal_strains_percent": [0.8, -1.3], "wire_thickness_A": 13.4, "partner_thickness_A": 9.3, "wire_atoms_in_a_full_layer": 12, "wire_atoms_added_at_the_interface": 0, "wires_outer_layers": [{"atoms": 12, "spacing_from_the_partners_first_layer_A": 2.3}], "pairs_across_the_interface": {"Ir-Ta": {"shortest_A": 2.51, "within_3.73_A": {"pairs_per_nm2": 52.1, "mean_A": 3.0}}}, "work_of_separation_J_m2": 5.7, "work_of_parting_one_layer_within_the_wire_J_m2": 3.67, "found_by": "learned potentials' searches over translations and the number of the wire's atoms, with the lowest forms relaxed in r²SCAN. The orientation and termination were chosen, and the interface was kept sharp."}, "in_the_perfect_crystal": [{"form": "in place of Ir", "r²SCAN": {"site_without_the_guest": {"neighbours": "12 Ir at a mean 2.72 Å", "Voronoi_volume_A3": 14.2}, "guest_to_neighbours_A": {"Ir": [2.72, 2.72, 2.72, 2.72, 2.72, 2.72, 2.72, 2.72, 2.72, 2.72, 2.72, 2.72]}, "guest_Voronoi_volume_A3": 14.2, "largest_move_of_the_host_A": 0.03, "guest_Bader_charge_e": 1.77}}], "at_the_interface": [{"form": "in place of Ir, 3.4 Å from the plane", "such_places_per_nm2": 2.6, "r²SCAN": {"site_without_the_guest": {"neighbours": "12 Ir at a mean 2.73 Å", "Voronoi_volume_A3": 14.4}, "guest_to_neighbours_A": {"Ir": [2.68, 2.69, 2.7, 2.71, 2.71, 2.73, 2.75, 2.75, 2.75, 2.76, 2.78, 2.78]}, "guest_Voronoi_volume_A3": 14.5, "largest_move_of_the_host_A": 0.05, "guest_Bader_charge_e": 1.76, "segregation_energy_eV": 0.11}}, {"form": "in place of Ir, 3.4 Å from the plane (the tightest site)", "such_places_per_nm2": 2.6, "r²SCAN": {"site_without_the_guest": {"neighbours": "12 Ir at a mean 2.72 Å", "Voronoi_volume_A3": 14.2}, "guest_to_neighbours_A": {"Ir": [2.66, 2.68, 2.7, 2.7, 2.7, 2.71, 2.73, 2.74, 2.76, 2.76, 2.77, 2.82]}, "guest_Voronoi_volume_A3": 14.3, "largest_move_of_the_host_A": 0.07, "guest_Bader_charge_e": 1.76, "segregation_energy_eV": 0.14}}, {"form": "in place of Ir, 3.4 Å from the plane", "such_places_per_nm2": 2.6, "r²SCAN": {"site_without_the_guest": {"neighbours": "12 Ir at a mean 2.73 Å", "Voronoi_volume_A3": 14.3}, "guest_to_neighbours_A": {"Ir": [2.67, 2.69, 2.7, 2.71, 2.73, 2.73, 2.74, 2.75, 2.76, 2.76, 2.76, 2.78]}, "guest_Voronoi_volume_A3": 14.4, "largest_move_of_the_host_A": 0.05, "guest_Bader_charge_e": 1.76, "segregation_energy_eV": 0.15}}, {"form": "in place of Ir, 3.4 Å from the plane", "such_places_per_nm2": 2.6, "r²SCAN": {"site_without_the_guest": {"neighbours": "12 Ir at a mean 2.72 Å", "Voronoi_volume_A3": 14.3}, "guest_to_neighbours_A": {"Ir": [2.69, 2.69, 2.7, 2.7, 2.7, 2.71, 2.73, 2.74, 2.75, 2.76, 2.77, 2.82]}, "guest_Voronoi_volume_A3": 14.3, "largest_move_of_the_host_A": 0.06, "guest_Bader_charge_e": 1.76, "segregation_energy_eV": 0.18}}, {"form": "in place of Ir, 3.4 Å from the plane", "such_places_per_nm2": 2.6, "r²SCAN": {"site_without_the_guest": {"neighbours": "12 Ir at a mean 2.73 Å", "Voronoi_volume_A3": 14.4}, "guest_to_neighbours_A": {"Ir": [2.66, 2.68, 2.71, 2.71, 2.74, 2.74, 2.75, 2.75, 2.76, 2.76, 2.76, 2.81]}, "guest_Voronoi_volume_A3": 14.5, "largest_move_of_the_host_A": 0.05, "guest_Bader_charge_e": 1.76, "segregation_energy_eV": 0.18}}, {"form": "in place of Ir, 3.4 Å from the plane", "such_places_per_nm2": 2.6, "r²SCAN": {"site_without_the_guest": {"neighbours": "12 Ir at a mean 2.72 Å", "Voronoi_volume_A3": 14.2}, "guest_to_neighbours_A": {"Ir": [2.69, 2.69, 2.7, 2.71, 2.72, 2.72, 2.72, 2.73, 2.74, 2.74, 2.74, 2.77]}, "guest_Voronoi_volume_A3": 14.3, "largest_move_of_the_host_A": 0.06, "guest_Bader_charge_e": 1.76, "segregation_energy_eV": 0.21}}, {"form": "in place of Ir, 1.1 Å from the plane (the roomiest site)", "such_places_per_nm2": 2.6, "r²SCAN": {"site_without_the_guest": {"neighbours": "1 Ta at a mean 2.51 Å and 9 Ir at a mean 2.75 Å", "Voronoi_volume_A3": 15.2}, "guest_to_neighbours_A": {"Ir": [2.63, 2.65, 2.67, 2.71, 2.71, 2.72, 2.73, 2.77, 2.81], "Ta": [2.72, 3.32, 3.32]}, "guest_Voronoi_volume_A3": 15.2, "largest_move_of_the_host_A": 0.1, "guest_Bader_charge_e": 1.48, "segregation_energy_eV": 1.29}}], "lowest_form": {"segregation_energy_eV": {"r²SCAN": 0.11, "PBEsol": 0.06, "RPBE": 0.08}, "agreement": "The methods agree on the sign. In r²SCAN, PBEsol and RPBE the guest prefers the bulk. They span 0.05 eV, or 45% of the largest."}, "structure": {"about": "The lowest form at the interface, relaxed in r²SCAN, in Å, from the guest outwards. The interface is normal to z.", "cell": [[-4.078, 7.063, 0.0], [-6.797, -7.063, 0.0], [-0.947, -0.616, 22.764]], "atoms": "Ta 0.00 0.00 0.00; Ir -1.31 2.33 -0.06; Ir 1.41 2.30 -0.06; Ir 1.37 -2.33 -0.04; Ir -2.71 -0.04 -0.02; Ir -1.32 0.75 -2.24; Ir -1.31 -2.40 -0.07; Ir 2.75 -0.03 -0.03; Ir 1.29 -0.78 2.30; Ir 1.39 0.74 -2.26; Ir 0.03 -1.59 -2.26; Ir 0.01 1.62 2.26; Ir -1.40 -0.87 2.24; Ir -2.63 1.53 2.23; Ir 0.04 3.11 -2.26; Ir -2.68 -1.59 -2.26; Ir 0.06 -3.23 2.13; Ir 2.80 1.52 2.24; Ir 2.75 -1.60 -2.25; Ta -0.72 0.26 4.51; Ir 1.42 3.85 2.13; Ir -2.70 -3.09 2.17; Ir 0.05 4.67 -0.06; Ir -4.05 -2.34 -0.05; Ir -4.04 0.76 -2.26; Ir 4.05 -0.86 2.23; Ir 4.10 2.33 -0.05; Ir 0.03 1.54 -4.47; Ir 2.76 3.12 -2.26; Ir -1.33 3.98 2.19; Ir -1.33 -0.80 -4.48; Ir 4.10 0.76 -2.26; Ir -1.32 -3.96 -2.26; Ir 1.39 -0.81 -4.48; Ir 1.39 -3.95 -2.26; Ir 0.06 -4.76 -0.07; Ir -4.14 -0.78 2.29; Ta 1.64 1.71 4.52; Ta -0.25 -2.48 4.51; Ta 2.33 -1.21 4.56; Ir -5.43 0.00 -0.04; Ir -2.71 1.56 -4.50; Ir 0.04 -3.16 -4.50; Ir 2.76 1.56 -4.50; Ta -1.31 2.99 4.52; Ta -3.12 -1.21 4.55; Ir -1.35 -5.48 2.23; Ir -1.32 3.90 -4.47; Ir -4.04 -0.81 -4.47; Ir 1.39 5.48 -2.25; Ir -2.67 -3.16 -4.48; Ir 1.40 3.91 -4.47; Ir 4.11 -0.81 -4.48; Ta -3.81 1.70 4.50; Ta 4.70 0.27 4.51; Ta 1.11 4.58 4.52; Ta -2.66 -4.07 4.51; Ir 0.05 -0.04 -6.68; Ta 0.75 -0.46 6.88; Ir -1.32 2.31 -6.69; Ir -2.71 -0.01 -6.68; Ir 1.37 2.36 -6.67; Ir 2.73 -0.01 -6.68; Ir -1.33 -5.52 -4.48; Ir -1.31 -2.36 -6.72; Ir 1.43 -2.40 -6.69; Ta 0.19 2.37 6.87; Ta -2.27 0.97 6.86; Ta -1.71 -1.87 6.87; Ta 3.17 0.96 6.87; Ta 1.27 -3.28 6.84; Ir 0.02 -4.70 -6.67; Ir 4.10 2.31 -6.69; Ir 0.05 4.70 -6.72; Ta 2.63 3.79 6.83; Ta -4.69 -0.45 6.87; Ta -1.17 -4.70 6.86; Ir 2.78 4.67 -6.69; Ta -0.35 5.19 6.88; Ir 5.48 -0.04 -6.69; Ir 1.36 0.83 -8.87; Ir -1.32 0.68 -8.92; Ir 0.14 -1.62 -9.02; Ta -0.77 0.25 9.20; Ir -2.63 -1.55 -8.96; Ta 1.67 1.67 9.17; Ta 2.21 -1.15 9.17; Ir -0.02 3.14 -8.97; Ta -0.24 -2.57 9.16; Ir 2.81 -1.55 -8.96; Ta -1.31 3.07 9.17; Ta -3.23 -1.15 9.16; Ir -4.07 0.83 -8.87; Ir 4.11 0.68 -8.92; Ir -1.38 -3.92 -8.97; Ir 2.78 3.08 -8.97; Ir 1.42 -3.99 -8.97; Ta -3.76 1.67 9.17; Ta 1.12 4.49 9.16; Ta 4.67 0.25 9.20; Ta -2.66 -3.99 9.17; Ir 1.50 5.44 -9.02; Ta 1.70 0.08 -11.24; Ta -0.88 -1.19 -11.28; Ta -1.32 1.66 -11.25; Ta 1.17 2.96 -11.24; Ta 2.18 -2.67 -11.24; Ta -3.74 0.08 -11.24; Ta -0.19 -4.11 -11.24; Ta 4.12 1.66 -11.25; Ta 3.54 4.39 -11.24; Ta 0.48 5.87 -11.28"}, "run_times": ["relaxations with the learned potential PET-MAD, which propose the guest's sites, 2 runs (108 to 112 atoms): 173 to 201 s each on 16 vCPUs (AMD EPYC).", "r²SCAN relaxation, 13 runs (108 to 112 atoms): 135 to 1,744 s each on 8 vCPUs (AMD EPYC, Intel Xeon).", "r²SCAN single point, with a search for lower electronic states, in the DFT code, 2 runs (108 to 112 atoms): 302 to 1,222 s each on 16 vCPUs (AMD EPYC, Intel Xeon).", "r²SCAN single point, with a search for lower electronic states, in the DFT code (108 atoms): 43 s on one H200.", "PBEsol stresses of the perfect crystal, for its lattice, in the DFT code (1 atoms): 5 s on 16 vCPUs (AMD EPYC).", "PBEsol single point, with a search for lower electronic states, in the DFT code, 4 runs (108 to 112 atoms): 139 to 845 s each on 8 vCPUs (AMD EPYC, AMD EPYC 9755).", "RPBE stresses of the perfect crystal, for its lattice, in the DFT code (1 atoms): 5 s on 16 vCPUs (AMD EPYC).", "RPBE single point, with a search for lower electronic states, in the DFT code, 4 runs (108 to 112 atoms): 145 to 826 s each on 8 vCPUs (AMD EPYC, AMD EPYC 9755).", "r²SCAN single point, with a search for lower electronic states, in the DFT code, 7 runs (112 atoms): 49 to 57 s each on one H100."]}